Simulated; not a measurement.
{"formula": "PdSiTe4", "space_group": "Cmc2_1", "property": "optical response and colour of a metal", "method": {"name": "r²SCAN+rVV10", "program": "dft", "known_error": "In our tests on 21 metals, its reflectance near 633 nm missed the measured one by 4 percentage points in the median, but by 19 to 28 in copper, TiN and AuAl₂, and in an earlier test by 38 in VN."}, "notes": ["The spectrum is that of independent particles, without local fields or spin–orbit coupling. The free electrons' damping isn't calculated, but taken as 0.1 eV. The transitions between bands are smeared by 0.1 eV, and their lifetimes, which would smooth peaks and dips, are left out.", "A reflectance is a flat surface's at normal incidence, and the colour is that of its mirror reflection in daylight. They and ε are means over polarisations. The film is free-standing and has that mean ε, and the sunlight is AM1.5G. The sphere is far smaller than the wavelength, and a value for a range is a mean over photon energy.", "Local fields would change ε most for light polarised perpendicular to its layers.", "The lowest plasmon is taken as the first energy at which ε₁ rises through zero with an ε₂ under 2, or under 5 if that zero is sharp. The strongest peak of energy loss can lie far higher. Over 8 eV ε₁ often grazes zero, so the plasmon can be many eV wide, and another zero could have counted. Its energy hasn't been tested against measurement."], "structure": {"cell": {"a": 4.027, "b": 15.914, "c": 10.525}, "sites": [["Pd", "4a", 0, 0.1936, 0], ["Si", "4a", 0, 0.2602, 0.1975], ["Te", "4a", 0, 0.1372, 0.7487], ["Te", "4a", 0, 0.1965, 0.4269], ["Te", "4a", 0, 0.415, 0.5621], ["Te", "4a", 0, 0.4433, 0.8189]], "relaxed_in": "r²SCAN+rVV10", "starting_structure": "a calculated one from the Open Quantum Materials Database"}, "values": {"unscreened_plasma_energy_of_free_electrons_eV": 1.49, "least_unscreened_plasma_energy_over_polarisations_eV": 1.19, "polarisation_of_plasmon_and_onset": "along c", "lowest_plasmon_eV": 16.8, "interband_onset_eV": null, "reflectance_percent": {"450 nm": 55, "550 nm": 58, "633 nm": 56, "650 nm": 55}, "permittivity_at_633_nm": {"ε1": 4.1, "ε2": 28}, "interband_ε2": {"0.5 eV": 23, "0.75 eV": 31, "1 eV": 30, "1.25 eV": 31, "1.5 eV": 26, "2 eV": 28, "3 eV": 13, "5 eV": 6.9}, "colour_CIELAB": {"L*": 80, "a*": -1, "b*": 3, "C*": 4}, "sunlight_absorbed_by_an_opaque_piece_percent": 45, "daylight_through_a_10_nm_film_percent": 21, "width_of_hyperbolic_range_eV": 0.0, "absorption_of_a_small_sphere_in_water_um2_per_um3": {"400 to 700 nm": 16, "700 to 1350 nm": 3.9}, "mean_interband_ε2_from_800_to_2500_nm": 29}, "ground_state": {"method": "r²SCAN+rVV10", "program": "dft", "energy_above_hull_meV_per_atom": 84, "magnetic_order": "none"}, "notes_on_the_results": {"notes": ["The free electrons' plasma energy is 1.49 eV (1.3 along a, 1.2 along b and 1.9 along c). The plasmon is given for light polarised along c, where the crystal conducts best. That polarisation's ε₁ first rises through zero at 0.25 eV, but with an ε₂ of 35 that is too damped to count as a plasmon. The lowest zero that is sharp, or has little loss, is the plasmon at 16.80 eV.", "Up to 8 eV, the mean ε₂ of the transitions between bands has a local peak of 30 at 0.8 eV. For light polarised along c, the ε₂ of the transitions between bands is already over 1 at 0.3 eV, the lowest energy that is looked at, so no onset is given. A clear window, in which it stays under 1 just above the plasmon, is looked for only where the plasmon lies under 5 eV.", "At 633 nm, by axis, ε is −0.13 + 25i along a, 2.0 + 39i along b and 10 + 20i along c. Depending on the polarisation, it reflects 58% along a, 63% along b and 49% along c, a contrast of 14 points.", "The absorption of a small sphere of it in water has no strong, clear peak between 0.5 and 5 eV, but rises to 69 μm² per μm³ by 5 eV. The sphere's plasmon needs ε₁ near −3.5 and a small ε₂.", "From 3.99 eV to 5.25 eV, ε₁ is negative for one polarisation and positive for another, and that is the widest of several such stretches. But to count as hyperbolic it has to be larger in size than ε₂ in both, and no such range is 0.05 eV wide. Within that stretch it comes nearest at 4.84 eV, where ε is 0.79 + 7.4i along a, −1.3 + 7.0i along b and −2.1 + 7.0i along c."]}, "run_times": {"this_property": ["r²SCAN+rVV10 single point with independent-particle optics (12 atoms, 180 k-points, 90-point k-mesh for the optics, 189 bands, k·p interpolation between the k-points): 2.5 min on 16 vCPUs (Intel Xeon)."]}}